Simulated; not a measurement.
{"formula": "AgCu3Mn4O12", "space_group": "Im-3", "property": "magnetic ground state among collinear orders", "method": {"name": "r²SCAN+U (U = 1.7 eV on Mn)", "program": "dft", "known_error": "On oxides and halides with a U in our tests, it told rightly whether a magnet has a net moment or is an antiferromagnet in 158 of 184, missed measured ordered moments by 0.3 μB on average, and gave an order to 10 of 11 that really have none. Its competing phases and elements may have used any of our builds. Put on one zero, their energies agreed within 0.13 meV per atom in nine of ten, but about one magnetic run in fifty ended in another state."}, "notes": ["The moments are spins alone, and a site's is that within a sphere whose radius is about 0.4 of its atom's shortest bond.", "The polarisation is averaged over about 0.1 eV.", "Moments that are too large can reverse the polarisation's sign, as they do in iron.", "r²SCAN binds monovalent Cu in oxides too weakly against divalent Cu and the metal, by about 0.1 eV for each Cu atom in our test against measurement. So it makes Cu₂O unstable against CuO and Cu, though the real one is stable."], "caution": "Some of these results are doubtful; see the notes after them.", "values": {"magnetic_order": "ferrimagnetic", "kind_of_order_is_decided_in_this_method": false, "net_moment_μB_per_formula_unit": 1.7, "magnetisation_T": 0.11, "site_moments_μB": {"Cu": [0.56, 0.41, 0.06], "Mn": [2.75, -2.57], "O": [0.03, -0.02]}, "spin_polarisation_at_fermi_level_percent": 67, "list_of_orders": [{"order": "parallel spins (0.2 μB on Cu)", "energy_meV_per_magnetic_atom": 0}, {"order": "spins opposed in 1/3 of the Mn–Mn pairs at 3.63 Å and 2/3 at 5.13 Å (no moment on Cu)", "energy_meV_per_magnetic_atom": 3.7}, {"order": "spins opposed in 1/3 of the Mn–Mn pairs at 3.63 Å and half at 5.13 Å (0.2 μB on only 2/3 of the Cu)", "energy_meV_per_magnetic_atom": 33}, {"order": "the ground state's order (spins opposed in 2/3 of the Mn–Mn pairs at 3.63 Å and 2/3 at 5.13 Å)", "energy_meV_per_magnetic_atom": 33}, {"order": "spins opposed in all of the Mn–Mn pairs at 3.63 Å and none at 5.13 Å", "energy_meV_per_magnetic_atom": 60}]}, "structure": {"cell": {"a": 7.206}, "sites": [["Ag", "2a", 0, 0, 0], ["Cu", "6b", 0, 0.5, 0.5], ["Mn", "8c", 0.25, 0.25, 0.25], ["O", "24g", 0, 0.1823, 0.3116]], "relaxed_in": "r²SCAN+U (U = 1.7 eV on Mn)", "starting_structure": "a calculated one from the Alexandria database"}, "ground_state": {"method": "r²SCAN+U", "program": "dft", "energy_above_hull_meV_per_atom": 53}, "notes_on_the_results": {"notes": ["By their coarse meshes of k-points, the list's energies can be several meV off.", "The magnetic order is undecided, since the lowest states are too close to rank with confidence. One of them has a net moment of 0.4 μB per formula unit, and the values are for another. Spins are opposed in half of the Cu–Mn pairs at 3.12 Å and in 2/3 of the Mn–Mn pairs at 3.60 Å.", "This is the lowest state found from 12 collinear starts. The list's distances and energies, per magnetic atom, are from rougher runs with fewer k-points, on the structure relaxed from parallel spins. With the two compared states relaxed and with the full k-points, this state lies 5.2 meV per magnetic atom below parallel spins. The atoms that count as magnetic here are 1/3 of the Cu and all of the Mn.", "In its magnetic order, a distortion strains the crystal by up to 1.0% and shifts atoms by up to 0.03 Å, which is averaged out in the structure that is given. Before that averaging, 1/3 of Cu has 8 O (4 at 1.90 and 4 at 2.65 Å), 1/3 has 8 O (4 at 1.86 and 4 at 2.69 Å) and 1/3 has 8 O (4 at 1.91, 2 at 2.63 and 2 at 2.65 Å); Mn has 6 O (2 at 1.91, 2 at 1.92 and 2 at 1.94 Å).", "The electrons with a U may settle in several states, and this is the lowest that a search found in this cell.", "It isn't a half-metal: the minority spin has a gap of 0.13 eV, but the Fermi level lies 0.20 eV above it.", "The crystal comes out as a metal with its U, which suits insulators: a U favours moments, and an order of charges or orbitals that would open a gap can be missed."]}}